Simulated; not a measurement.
{"step": "CH2OH* → CHOH* + H*", "face": "Ir(100)", "about": "Part of a network of reactions for the thermal atomic layer deposition of Ir on itself. The slab was cut from the crystal at rev-vdW-DF2's lattice (a = 3.859 Å), and is 7.7 Å thick, with its lowest 60% of atoms held. In rev-vdW-DF2 its surface energy is 22% above that of the lowest face that was tried, (111). In rev-vdW-DF2's tests of this slab with Cl, CO and an adatom, a finer k-mesh than the energies' moved an energy of adsorption by up to 0.009 eV (0.5%), a wider cell (where the site was the same) by 0.02 eV (0.9%), and more held layers by 0.06 eV (3.3%), where the percentages are of those energies' mean size. This face is as it was cut. A real clean Ir(100) takes on a denser, nearly hexagonal top layer, which many adsorbates undo, and which wasn't calculated.", "method": "Plane-wave PAW DFT in our DFT code. rev-vdW-DF2 made the structures and vibrations, from starts that learned potentials proposed, and r²SCAN+rVV10, optB88-vdW and RPBE are single points on those structures. optB88-vdW is close kin to rev-vdW-DF2, so their agreement shows little, and RPBE has no dispersion, so it binds large fragments too weakly. A star marks what is adsorbed. Each fragment is alone in its cell on a clean face, where a film that grows is crowded and rough. Energies are electronic, with no zero-point energy unless they say so. The slab is Ir80, with its lowest 48 atoms held, in a cell of 1.19 nm² by 25 Å, with a dipole correction. Its k-mesh is 2×2 shifted for structures and 3×3 shifted for energies, which are extrapolated from a Gaussian smearing of 0.2 eV. Each energy had a search for lower electronic states. rev-vdW-DF2's also tested for a magnet, and the other methods have spin only where it found one. Wavenumbers are with the slab held still, so by the reduced mass the stretch of a bond to one of its atoms is too low, by up to about half where that atom is much the lighter. Reactants and products are each at their lowest found, and apart, from runs that aren't among those timed here. Atoms count as bonded within 1.22 times the sum of their covalent radii plus 0.1 Å, and hollows of different stacking aren't told apart.", "search": "The learned potential PET-MAD began 18 scans and 40 guesses with the bonds half made, and refined the lowest, which it also tried at 24 other places. Another learned potential climbed from 32 copies of the lowest tops. DFT tried 4 of the lowest paths, and a lower one may exist. Moves between sites and conformers are taken to be faster than the step. One calculator jumped between all these structures, which is the likely cause of any warning on its trajectory's energy.", "known_errors": ["Against 15 barriers of small molecules on Ru, Rh, Ir and NiAl, derived from measurements (three are those of functionals that match molecular beams, one of them RPBE), the mean absolute error was 0.41 eV (46% of the mean size) in rev-vdW-DF2, 0.50 (55%) in r²SCAN+rVV10, 0.35 (39%) in optB88-vdW and 0.16 (18%) in RPBE. On average rev-vdW-DF2 put the 7 from the gas 0.56 eV (77%) too low, the 5 splittings on the surface 0.29 eV (31%) too low and the 3 recombinations 0.28 eV (22%) too high. In rev-vdW-DF2, 29 differences between them of over 0.2 eV (0.87 on average) were 58% off, and 86% had the right sign. So rev-vdW-DF2 missed our pass mark (0.2 eV and 25%, with differences under 50% off and 85% right in sign). RPBE met it. Trends between faces are barely tested. No measured case had a halogen, a precursor or a large ligand, or was on Mo or a silicide.", "A random 162 steps were searched again on PET-MAD alone, about three times as hard and from another seed. In rev-vdW-DF2 its top was over 0.1 eV lower (about 14% of a typical barrier) in 24, and that much higher in 11. Only 10 of the lower ones were converged saddles that lead to the products, and those were at most 0.5 eV lower.", "As a test of the program alone, VASP made r²SCAN+rVV10 single points on the same structures for 1099 steps of smaller fragments without spin. Its barriers differed from our DFT code's by a mean 0.004 eV (0.6% of their mean size), and by at most 0.03."], "outcome": "The top is a saddle that was converged on DFT's forces, with a negative curvature along its mode. DFT relaxations from its two sides gave the structures before and after it. Those could stop at 0.05 eV/Å, so either may be a shelf and no true minimum. The saddle's mode hardly changes the reacting C–H distance, so it's mainly another motion, such as a turn, a slide or an approach to the slab.", "top_above_the_reactants_eV": {"rev-vdW-DF2": 0.34, "r²SCAN+rVV10": 0.4, "optB88-vdW": 0.35, "RPBE": 0.24, "range": "0.16 eV, 48% of their mean size (0.06 eV without RPBE)"}, "reaction_energy_eV": {"rev-vdW-DF2": -0.57, "r²SCAN+rVV10": -0.64, "optB88-vdW": -0.49, "RPBE": -0.55, "range": "0.15 eV, 27% of their mean size (0.15 eV without RPBE)", "signs": "agree"}, "rates": {"about": "By transition-state theory, at kT/h over the highest in free energy of the top and the two sides, with no tunnelling, diffusion or count of equivalent paths. Where two fragments meet, a constant is per site, and is to be multiplied by both coverages. The adsorbate's atoms vibrate harmonically on a rigid slab, with imaginary modes and those under 50 cm⁻¹ raised to that, which understates the entropy of what is loosely bound.", "°C": [200, 300, 400], "forward": {"rev-vdW-DF2_zero_point_change_to_the_top_eV": -0.08, "rev-vdW-DF2_prefactor_over_the_top_at_300_°C_per_s": "1.7e+13", "log10_rate_constant_per_s": {"rev-vdW-DF2": [10.4, 10.9, 11.3], "r²SCAN+rVV10": [9.8, 10.4, 10.9], "optB88-vdW": [10.3, 10.8, 11.2], "RPBE": [11.4, 11.8, 12.0], "range": [1.6, 1.4, 1.1], "range_without_RPBE": [0.6, 0.5, 0.4]}}, "backward": {"rev-vdW-DF2_zero_point_change_to_the_top_eV": 0.08, "rev-vdW-DF2_prefactor_over_the_top_at_300_°C_per_s": "1.7e+13", "log10_rate_constant_per_s": {"rev-vdW-DF2": [2.7, 4.5, 5.8], "r²SCAN+rVV10": [1.3, 3.4, 4.9], "optB88-vdW": [3.5, 5.2, 6.4], "RPBE": [3.9, 5.5, 6.7], "range": [2.6, 2.1, 1.8], "range_without_RPBE": [2.2, 1.8, 1.5]}}}, "in_rev-vdW-DF2": {"apart": {"CH2OH*": "C to 1 Ir; O to 1 Ir", "CHOH*": "C to 2 Ir", "H*": "H to 2 Ir"}, "along_the_path": {"before": {"eV_against_the_top_on_the_structures_mesh": -0.08, "parting_C1–H2_Å": 1.1, "bonded": "C to 1 Ir"}, "top": {"eV_against_the_top_on_the_structures_mesh": 0.0, "parting_C1–H2_Å": 1.15, "bonded": "C to 1 Ir"}, "after": {"eV_against_the_top_on_the_structures_mesh": -0.9, "parting_C1–H2_Å": 2.84, "bonded": "C to 2 Ir; H to 2 Ir"}}, "at_the_top": {"bonds_to_the_slab_Å": {"C1–Ir(s)": [2.12]}, "own_bonds_Å": {"C1–H2": 1.15, "C1–H3": 1.1, "C1–O4": 1.38, "O4–H5": 0.99}, "bader_charge_e": -0.0, "bader_charges_e": {"C1": 0.42, "H2": 0.0, "H3": 0.07, "O4": -1.03, "H5": 0.54}, "work_function_eV": {"clean": 5.81, "with_it": 5.71}, "d_band_centre_of_the_bonded_atoms_when_clean_eV": -2.02, "largest_move_of_a_slab_atom_Å": 0.06, "wavenumbers_cm-1": "128i 46 113 227 321 457 641 1024 1072 1174 1280 1345 2359 2988 3401", "structure_Å": "C1 0.00 0.00 2.08; H2 0.02 -1.14 2.02; H3 0.94 0.31 2.56; O4 -1.05 0.46 2.84; H5 -1.90 0.18 2.42; Ir(s) -0.02 0.64 0.06"}}, "run_times": ["a search for a fragment's poses with the learned potential PET-MAD (85 atoms): 222 s on 16 vCPUs (AMD EPYC).", "a search for a step's saddles with the learned potential PET-MAD (85 atoms): 1,338 s on 16 vCPUs (AMD EPYC).", "rev-vdW-DF2 search for a saddle and its ends in our DFT code, with the learned potential PET-MAD choosing the steps, 2 runs (85 atoms): 960 to 1,499 s each on 16 vCPUs (Intel Xeon).", "rev-vdW-DF2 relaxation of a slab in our DFT code (80 atoms): 58 s on 16 vCPUs (Intel Xeon).", "rev-vdW-DF2 single point on a slab in our DFT code, with a search for lower electronic states, 3 runs (80 to 85 atoms): 29 to 641 s each on 16 vCPUs (AMD EPYC).", "r²SCAN+rVV10 single point on a slab in our DFT code, with a search for lower electronic states, 2 runs (80 to 85 atoms): 193 to 205 s each on 16 vCPUs (AMD EPYC).", "optB88-vdW single point on a slab in our DFT code, with a search for lower electronic states, 2 runs (80 to 85 atoms): 49 to 60 s each on 16 vCPUs (AMD EPYC).", "RPBE single point on a slab in our DFT code, with a search for lower electronic states, 2 runs (80 to 85 atoms): 56 to 84 s each on 16 vCPUs (AMD EPYC, Intel Xeon).", "searches for saddles and their ends with a learned potential, and not DFT (85 atoms): 26 s on one shared H100.", "rev-vdW-DF2 force constants of an adsorbate by finite differences in our DFT code (85 atoms): 819 s on 16 vCPUs (AMD EPYC)."]}